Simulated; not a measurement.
{"series": "Ru(EtCp)(dmpd)* + O* → Ru(cyclo[C(CH2CH3)CCHCHCH])(dmpd)* + OH* (dmpd is 2,4-dimethylpentadienyl, C7H11) (EtCp is ethylcyclopentadienyl, C7H9) on Ru(10-15)", "what_changes": "the layer that covers the face", "about": "These values are gathered from the members' own records, and the series may have further members that aren't given here. A pair of members is compared in the methods that have both. The methods disagree on it if two put it in opposite orders, each by more than any stated margin, and it's otherwise too close to tell if one is within that margin. Signs are counted likewise. A percentage is null where the mean size is within the margin. Agreement between methods doesn't show that they're right.", "quantities": [{"quantity": "the top above the reactants, in eV", "methods_and_checks": ["Plane-wave PAW DFT. rev-vdW-DF2 made the structures and vibrations, from starts that learned potentials proposed, and r²SCAN+rVV10, optB88-vdW and RPBE are single points on those structures. optB88-vdW is close kin to rev-vdW-DF2, so their agreement shows little. RPBE has no dispersion, so it binds large fragments too weakly, to the slab and to each other. A star marks what is adsorbed. Energies are electronic, with no zero-point energy unless they say so. PET-MAD ran with D3 dispersion. A covered cell keeps its whole layer, and no barrier to getting through that is counted. Against 15 barriers of small molecules on Ru, Rh, Ir and NiAl, derived from measurements (three are those of functionals that match molecular beams, one of them RPBE), the mean absolute error was 0.41 eV (46% of the mean size) in rev-vdW-DF2, 0.50 (55%) in r²SCAN+rVV10, 0.35 (39%) in optB88-vdW and 0.16 (18%) in RPBE. On average rev-vdW-DF2 put the 7 from the gas 0.56 eV (77%) too low, the 5 splittings on the surface 0.29 eV (31%) too low and the 3 recombinations 0.28 eV (22%) too high. In rev-vdW-DF2, 29 differences between them of over 0.2 eV (0.87 on average) were 58% off, and 86% had the right sign. So rev-vdW-DF2 missed our pass mark (0.2 eV and 25%, with differences under 50% off and 85% right in sign). RPBE met it. Trends between faces are barely tested. No measured case had a halogen, a precursor or a large ligand, or was on Mo or a silicide. That check is of clean faces. Among spectators only two values were checked, water's binding among O on Ru and CO's barrier to burning among O on Rh (with 0.44 of a layer, against the measured 0.5), and the mean absolute error was 0.18 eV (20% of the mean size) in rev-vdW-DF2, 0.33 (37%) in r²SCAN+rVV10, 0.18 (21%) in optB88-vdW and 0.27 (30%) in RPBE. These are too few for a pass."], "members": [{"member": "none", "r²SCAN+rVV10": 1.59, "optB88-vdW": 1.62, "RPBE": 2.24}, {"member": "O*, 10 in the cell, or 5.9 a nm²", "note": "Its own record lists doubts. ", "r²SCAN+rVV10": 1.66, "optB88-vdW": 1.99, "RPBE": 2.45}]}]}